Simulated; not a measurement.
{"formula": "Sr2CePaN4", "space_group": "P2/m", "property": "relaxed structure and formation energy", "method": {"name": "r²SCAN", "program": "dft", "known_error": "On compounds of Pa to Cm in our tests, with or without rVV10, it missed over 50 measured formation enthalpies by 0.07 to 0.08 eV per atom and 147 volumes by 2.2% on average. Its competing phases and elements may have used any of our builds. Put on one zero, their energies agreed within 0.13 meV per atom in nine of ten, but about one magnetic run in fifty ended in another state."}, "notes": ["A learned potential took the relaxation's first steps, and DFT finished it. No distortion of lower symmetry was looked for, except any that an order of spins or orbitals brings, so the crystal may be unstable against one.", "The values with spin–orbit coupling rest on a further run, with no atom moved and the spins started along c. All the others leave it out. With Pa to Cm we haven't tested the coupling's effect on the formation energy against measurement, and it can differ much between functionals and between programs.", "The hull is built from a list of measured and predicted phases of these elements, in the same method. Most of those were relaxed by a learned potential and then loosely by DFT, which in a few left the potential's cell as it was.", "In our tests the cohesive energies of Th to Cm missed by up to 1 eV per atom.", "The states at the Fermi level are averaged over about 0.1 eV.", "A label such as Sr1 counts that element's sites, in the structure's order.", "The formation energy is relative to fcc Sr (ferromagnetic in r²SCAN, unlike the real metal; the moments lower that metal by about 8 meV per Sr atom), fcc Ce, tetragonal Pa and N₂ molecules.", "Our list of phases has no other structure of this formula, so none was compared.", "Few compounds of Pa have been made, so a missing competing phase is likelier than usual.", "r²SCAN leaves the 4f electron of trivalent Ce at the Fermi level, which can make an insulator a metal. A partly filled 4f shell has several states in r²SCAN, and a calculation can end in one that is up to 0.1 eV per atom above the lowest.", "Protactinium has no stable isotope, so this crystal is radioactive.", "DFT can miss strong correlation in the 5f bands of protactinium, so the real states at the Fermi level may be quite different.", "r²SCAN can give a metal moments that are too large, or that the real one lacks, and can choose the wrong order.", "The moment on Ce is the spin alone, without the orbital moment, which opposes the spin and is usually larger."], "caution": "Some of these results are doubtful; see the notes after them.", "values": {"formation_energy_eV_per_atom": -1.527, "energy_above_hull_meV_per_atom": 20, "cohesive_energy_eV_per_atom": 5.66, "band_gap_eV": 0.0, "states_at_fermi_level_per_eV_per_atom": 0.4, "unenhanced_sommerfeld_coefficient_mJ_per_K2_per_mol_of_atoms": 0.93, "density_g_per_cm3": 7.27, "volume_Å3_per_atom": 17.2, "magnetic_order": "ferromagnetic", "kind_of_order_is_decided_in_this_method": false, "net_moment_μB_per_formula_unit": 0.85, "formation_energy_with_spin_orbit_eV_per_atom": -1.54, "band_gap_with_spin_orbit_eV": 0.0, "states_at_fermi_level_with_spin_orbit_per_eV_per_atom": 0.4, "dimensions_of_bonding": 3, "is_polar": false, "nearest_neighbours_Å": {"Pa–N": 2.29, "Ce–N": 2.5, "Sr–N": 2.68}, "neighbours": {"Sr1": "6 N (4 at 2.79 and 2 at 2.87 Å) [SrN₆ octahedron, angles 82 to 98°]", "Sr2": "6 N (2 at 2.68 and 4 at 2.70 Å) [SrN₆ octahedron, angles 79 to 101°]", "Ce": "6 N at 2.50 Å, 4 Pa at 3.64 Å, 2 Ce at 3.65 Å and 6 Sr at 3.66 Å [CeN₆ octahedron, angles 79 to 101°]", "Pa": "6 N (2 at 2.29 and 4 at 2.40 Å), 4 Ce at 3.64 Å, 2 Pa at 3.65 Å and 6 Sr at 3.66 Å [PaN₆ octahedron, angles 81 to 99°]", "N1": "1 Pa at 2.29 Å, 2 Ce at 2.50 Å and 3 Sr (2 at 2.70 and 1 at 2.87 Å)", "N2": "2 Pa at 2.40 Å, 1 Ce at 2.50 Å and 3 Sr (1 at 2.68 and 2 at 2.79 Å)"}, "shortest_distances_of_other_pairs_Å": {"Sr–Sr": 3.64}, "lowest_mixture_of_other_formulas": [{"formula": "Sr2PaN3", "space_group": "Fddd", "share_of_atoms": 0.75, "formation_energy_eV_per_atom": -1.497, "structure_is_from": "Alexandria"}, {"formula": "CeN", "space_group": "Fm-3m", "share_of_atoms": 0.25, "formation_energy_eV_per_atom": -1.7, "structure_is_from": "the Materials Project"}], "energy_above_that_mixture_meV_per_atom": 20}, "structure": {"cell": {"a": 6.297, "b": 3.646, "c": 6.345, "beta": 109.15}, "sites": [["Sr", "1a", 0, 0, 0], ["Sr", "1e", 0.5, 0.5, 0], ["Ce", "1f", 0, 0.5, 0.5], ["Pa", "1g", 0.5, 0, 0.5], ["N", "2m", 0.259, 0, 0.7031], ["N", "2n", 0.2796, 0.5, 0.2959]], "relaxed_in": "r²SCAN", "before_relaxation": {"source": "a calculated one from the Alexandria database", "space_group": "P2/m", "cell": {"a": 6.304, "b": 3.646, "c": 6.356, "beta": 109.16}, "sites": [["Sr", "1a", 0, 0, 0], ["Sr", "1e", 0.5, 0.5, 0], ["Ce", "1f", 0, 0.5, 0.5], ["Pa", "1g", 0.5, 0, 0.5], ["N", "2m", 0.2526, 0, 0.7004], ["N", "2n", 0.2799, 0.5, 0.3003]]}}, "notes_on_the_results": {"notes": ["Through its 6 N, Sr1 shares edges with 6 Sr, 4 Ce and 2 Pa, and corners with 6 Pa. Through its 6 N, Sr2 shares edges with 6 Sr, 2 Ce and 4 Pa, and corners with 6 Ce. Through its 6 N, Ce shares edges with 6 Sr, 2 Ce and 4 Pa, and corners with 6 Sr. Through its 6 N, Pa shares edges with 6 Sr, 4 Ce and 2 Pa, and corners with 6 Sr.", "The magnetic order is undecided, since the lowest states are too close to rank with confidence."]}, "run_times": {"relaxation_and_ground_state": ["The learned potential PET-MAD, first guess at the structure, which DFT may not use (8 atoms): 13 s on 4 vCPUs (Intel Xeon).", "r²SCAN single point, 2 runs (8 atoms): 19 s (80 k-points, spin-polarised) and 19 s (336 k-points, light settings) on 4 vCPUs (Intel Xeon).", "r²SCAN single point, 19 runs (spin-polarised): from 9 s (8 atoms, 336 k-points, light settings) to 57 s (32 atoms, 96 k-points, light settings) on 16 vCPUs, summing to 6.9 min.", "r²SCAN relaxation (8 atoms, 250 k-points, spin-polarised, 6 steps): 21 s on 16 vCPUs (Intel Xeon).", "r²SCAN single point with band energies (8 atoms, 672 k-points, bands at 446 k-points, spin-polarised): 46 s on 16 vCPUs (AMD EPYC).", "r²SCAN single point with density of states (8 atoms, 128 k-points, 1,024-point k-mesh for the density of states, spin-polarised): 16 s on 16 vCPUs (Intel Xeon).", "r²SCAN+SOC single point with density of states (8 atoms, 128 k-points, 1,024-point k-mesh for the density of states): 33 s on 16 vCPUs (Intel Xeon).", "Together these used 2.4 vCPU-hours."]}}